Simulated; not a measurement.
{"formula": "Ag2BiAlS4", "space_group": "Pmn2_1", "property": "dielectric response", "method": {"name": "r²SCAN perturbation theory, at 0 K", "program": "dft", "known_error": "In our tests of r²SCAN on salts of Pb or Bi, without spin–orbit coupling, the static permittivity was typically 17% from the measured one and up to 68% (12 crystals), and no electronic permittivity under 10 was compared with a measurement."}, "notes": ["r²SCAN can greatly overstate the polar distortion of a salt of Pb or Bi, and the frequencies and the static permittivity may then be well off.", "The indices and the reflectance, at normal incidence, hold well below the gap and above the vibrations, and the polarisability is by Clausius and Mossotti's relation. A single permittivity is a mean over directions, and the single index and the reflectance follow from the mean electronic permittivity. The principal indices are listed lowest first, and the birefringence is their spread.", "Tensors have x along a and y in the plane of a and b, and a Born tensor is that of the atom at its site's listed position, with a row for each direction of the field. An element's sites are numbered in the structure's order.", "The listed frequencies are harmonic, at Γ and transverse, with each degenerate set given once. Stability away from Γ wasn't calculated.", "The static permittivity is for a cell that keeps its shape, so it leaves out any part from a piezoelectric strain.", "The remaining notes are on the crystal's structure and ground state.", "r²SCAN puts Cu's and Ag's filled d levels too high, so such a compound's gap is typically 0.6 to 1.1 eV too narrow, and can close.", "With spin–orbit coupling a gap in r²SCAN is usually too narrow, so it needn't be nearer the real one than the gap without."], "caution": "Some of these results are doubtful; see the notes after them.", "values": {"static_permittivity": 13.1, "electronic_permittivity": 6.92, "ionic_permittivity": 6.21, "refractive_index": 2.63, "principal_refractive_indices": [2.44, 2.619, 2.817], "birefringence": 0.377, "reflectance_below_the_gap": 0.202, "electronic_polarisability_Å3_per_formula_unit": 30.3, "static_permittivity_tensor": [[20.4, 0, 0], [0, 8.56, 0], [0, 0, 10.4]], "electronic_permittivity_tensor": [[7.94, 0, 0], [0, 5.95, 0], [0, 0, 6.86]], "born_charges_e": [{"site": "Ag", "mean": 0.98, "tensor": [[0.9, 0.08, 0.09], [0.15, 1.02, -0.04], [0.16, 0.02, 1.02]]}, {"site": "Bi", "mean": 3.71, "tensor": [[5.41, 0, 0], [0, 2.51, -0.23], [0, -0.19, 3.22]]}, {"site": "Al", "mean": 2.84, "tensor": [[3.61, 0, 0], [0, 2.15, -0.39], [0, 0.53, 2.75]]}, {"site": "S1", "mean": -1.84, "tensor": [[-1.09, 0, 0], [0, -1.66, -0.3], [0, -0.96, -2.76]]}, {"site": "S2", "mean": -1.82, "tensor": [[-1.05, 0, 0], [0, -2.09, 0.66], [0, 0.39, -2.3]]}, {"site": "S3", "mean": -2.43, "tensor": [[-4.34, -0.08, 0.03], [-0.21, -1.47, 0.18], [0.02, 0.01, -1.47]]}], "infrared_active_frequencies_cm-1": [38, 41, 41, 44, 45, 56, 58, 63, 64, 77, 89, 130, 136, 141, 152, 169, 182, 211, 220, 226, 229, 229, 235, 235, 251, 259, 275, 276, 347, 351, 400, 405, 436, 437, 458], "permittivity_that_each_adds": [0.0, 0.04, 0.0, 0.02, 0.0, 0.08, 0.01, 0.06, 0.03, 0.01, 0.01, 0.4, 3.57, 0.03, 0.33, 0.0, 0.0, 0.0, 0.01, 0.05, 0.11, 0.06, 0.0, 0.01, 0.24, 0.0, 0.14, 0.06, 0.03, 0.01, 0.26, 0.01, 0.0, 0.5, 0.13], "other_optical_frequencies_cm-1": [32, 42, 45, 60, 133, 174, 199, 214, 244, 447], "highest_polar_longitudinal_frequency_cm-1": 482}, "structure": {"cell": {"a": 8.925, "b": 6.715, "c": 6.375}, "sites": [["Ag", "4b", 0.2522, 0.1902, 0], ["Bi", "2a", 0, 0.2893, 0.4774], ["Al", "2a", 0, 0.6643, 0.9981], ["S", "2a", 0, 0.3439, 0.8862], ["S", "2a", 0, 0.6601, 0.3584], ["S", "4b", 0.2065, 0.8218, 0.8936]], "relaxed_in": "r²SCAN", "starting_structure": "a calculated one from the Alexandria database"}, "ground_state": {"method": "r²SCAN", "program": "dft", "energy_above_hull_meV_per_atom": 56, "magnetic_order": "none"}, "notes_on_the_results": {"notes": ["The k-mesh may be coarse for the vibrations. It wasn't refined further, since a small error in their forces would change the static permittivity by under 4%.", "Of the 6.21 that the ions add to the mean permittivity, 3.57 comes from the vibration at 136 cm⁻¹ (kinetic energy 71% S and 24% Bi). The lowest vibration that adds 0.1 or more is at 130 cm⁻¹ (55% S, 20% Ag and 18% Al), and adds 0.40. The polar vibrations' mean frequency, weighted by what each adds and taken over inverse squares, is 142 cm⁻¹. That leaves out those under 56 cm⁻¹, which together add only 0.06.", "The lowest optical vibration's kinetic energy is 85% Ag and 13% S, and the highest one's 56% Al and 44% S.", "With so narrow a gap the electronic permittivity can be far off."]}, "run_times": {"this_property": ["r²SCAN DFPT Γ-point phonons, permittivity and Born charges with their ground state (16 atoms, 36 k-points, 245-point k-mesh for the density and further k-points of its own for the field's response): 6.2 min on 16 vCPUs (Intel Xeon)."]}}